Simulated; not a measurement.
{"formula": "Mn4FeCo10Ge5", "space_group": "R-3m", "property": "relaxed structure and formation energy", "method": {"name": "r²SCAN", "program": "dft", "known_error": "On magnetic metals in our tests, it missed measured formation enthalpies by 0.08 eV per atom and volumes by 2% on average. Its competing phases and elements may have used any of our builds. Put on one zero, their energies agreed within 0.13 meV per atom in nine of ten, but about one magnetic run in fifty ended in another state."}, "notes": ["A learned potential took the relaxation's first steps, and DFT finished it. No distortion of lower symmetry was looked for, except any that an order of spins or orbitals brings, so the crystal may be unstable against one.", "The hull is built from a list of measured and predicted phases of these elements, in the same method. Most of those were relaxed by a learned potential and then loosely by DFT, which in a few left the potential's cell as it was.", "In our tests the cohesive energies of 22 transition metals missed by 0.4 eV per atom on average, and a compound carries its elements' errors in proportion.", "The states at the Fermi level are averaged over about 0.1 eV.", "A label such as Mn1 counts that element's sites, in the structure's order.", "Our list of phases has no other structure of this formula, so none was compared.", "r²SCAN puts the magnetic metals Cr, Fe and Co too low in energy beside many of their compounds, so one that has been made can seem unstable, most of all where that element is among its competing phases. In our tests, the formation energies of CoSb, Co₂P, Zr₂Co, HfCo₂, FeGe, FeSi and Cr₃Si lay about 0.1 to 0.2 eV per atom above measured ones, but those of Pt's alloys with Cr or Fe (CrPt₃, FePt, FePt₃ and Fe₃Pt) lay about as far below.", "r²SCAN can give a metal moments that are too large, or that the real one lacks, and can choose the wrong order."], "structure": {"cell": {"a": 4.022, "c": 49.249}, "sites": [["Mn", "6c", 0, 0, 0.2], ["Mn", "6c", 0, 0, 0.4], ["Fe", "3a", 0, 0, 0], ["Co", "6c", 0, 0, 0.0493], ["Co", "6c", 0, 0, 0.15], ["Co", "6c", 0, 0, 0.2499], ["Co", "6c", 0, 0, 0.3492], ["Co", "6c", 0, 0, 0.45], ["Ge", "3b", 0, 0, 0.5], ["Ge", "6c", 0, 0, 0.1], ["Ge", "6c", 0, 0, 0.2993]], "relaxed_in": "r²SCAN", "before_relaxation": {"source": "a guess, made by putting other elements into another crystal's structure, and relaxing or resizing it with learned potentials", "space_group": "R-3m", "cell": {"a": 4.024, "c": 49.247}, "sites": [["Mn", "6c", 0, 0, 0.1999], ["Mn", "6c", 0, 0, 0.4], ["Fe", "3a", 0, 0, 0], ["Co", "6c", 0, 0, 0.0493], ["Co", "6c", 0, 0, 0.15], ["Co", "6c", 0, 0, 0.25], ["Co", "6c", 0, 0, 0.3492], ["Co", "6c", 0, 0, 0.45], ["Ge", "3b", 0, 0, 0.5], ["Ge", "6c", 0, 0, 0.1001], ["Ge", "6c", 0, 0, 0.2993]]}}, "values": {"formation_energy_eV_per_atom": -0.266, "energy_above_hull_meV_per_atom": 0, "cohesive_energy_eV_per_atom": 4.48, "band_gap_eV": 0.0, "states_at_fermi_level_per_eV_per_atom": 0.26, "unenhanced_sommerfeld_coefficient_mJ_per_K2_per_mol_of_atoms": 0.61, "density_g_per_cm3": 8.87, "volume_Å3_per_atom": 11.5, "magnetic_order": "ferromagnetic", "kind_of_order_is_decided_in_this_method": true, "net_moment_μB_per_formula_unit": 26.03, "dimensions_of_bonding": 3, "is_polar": false, "nearest_neighbours_Å": {"Co–Ge": 2.43, "Fe–Co": 2.43, "Mn–Co": 2.46}, "neighbours": {"Mn1 and Mn2": "8 Co at 2.46 to 2.50 Å and 6 Ge at 2.82 to 2.84 Å", "Fe": "8 Co (2 at 2.43 and 6 at 2.45 Å) and 6 Ge at 2.86 Å", "Co1": "1 Fe at 2.43 Å, 4 Ge (3 at 2.44 and 1 at 2.50 Å), 3 Mn at 2.47 Å and 6 Co (3 at 2.84 and 3 at 2.87 Å)", "Co2, Co3 and Co5": "4 Mn at 2.46 Å, 4 Ge at 2.43 to 2.46 Å and 6 Co at 2.84 to 2.87 Å", "Co4": "3 Fe at 2.45 Å, 4 Ge (1 at 2.46 and 3 at 2.49 Å), 1 Mn at 2.50 Å and 6 Co (3 at 2.80 and 3 at 2.84 Å)", "Ge1 and Ge2": "8 Co at 2.46 to 2.50 Å and 6 Mn at 2.84 Å", "Ge3": "8 Co at 2.43 to 2.49 Å, 3 Mn at 2.82 Å and 3 Fe at 2.86 Å"}, "shortest_distances_of_other_pairs_Å": {"Ge–Ge": 3.99}, "lowest_mixture_of_other_formulas": [{"formula": "Co2MnGe", "space_group": "Fm-3m", "share_of_atoms": 0.6, "formation_energy_eV_per_atom": -0.272, "structure_is_from": "the Materials Project"}, {"formula": "MnFeCo4Ge2", "space_group": "P4/mmm", "share_of_atoms": 0.4, "formation_energy_eV_per_atom": -0.255, "structure_is_from": "our own calculations"}], "energy_above_that_mixture_meV_per_atom": -1}, "notes_on_the_results": {"notes": ["The formation energy is relative to antiferromagnetic δ-Mn (lower in r²SCAN than its usual form), ferromagnetic bcc Fe, ferromagnetic fcc Co (lower in r²SCAN than its usual form) and diamond Ge.", "The relaxed crystal is itself among the listed phases, one built by analogy with a form of CrMn₄Co₁₀Ge₅."]}, "run_times": {"relaxation_and_ground_state": ["The learned potential PET-OMat, first guess at the structure, which DFT may not use (20 atoms): 7 s on 4 vCPUs (AMD EPYC).", "r²SCAN single point (20 atoms, 49 k-points, spin-polarised): 15 s on 4 vCPUs (AMD EPYC).", "r²SCAN single point, 53 runs (spin-polarised): from 11 s (20 atoms, 200 k-points, light settings) to 2.6 min (80 atoms, 100 k-points, light settings) on 16 vCPUs, summing to 25 min.", "r²SCAN relaxation, 4 runs (spin-polarised): from 28 s (20 atoms, 196 k-points, 5 steps) to 2.7 min (40 atoms, 96 k-points, 7 steps) on 16 vCPUs (AMD EPYC), summing to 5.8 min.", "r²SCAN single point with band energies, 2 runs (20 atoms, 1,250 k-points, spin-polarised): 63 s (bands at 16 k-points) and 82 s (bands at 111 k-points) on 16 vCPUs (AMD EPYC).", "Together these used 8.8 vCPU-hours."]}}